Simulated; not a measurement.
{"formula": "La2MoC2", "space_group": "Pnma", "property": "optical response and colour of a metal", "method": {"name": "r²SCAN", "program": "dft", "known_error": "In our tests on 21 metals, its reflectance near 633 nm missed the measured one by 4 percentage points in the median, but by 19 to 28 in copper, TiN and AuAl₂, and in an earlier test by 38 in VN."}, "notes": ["The spectrum is that of independent particles, without local fields or spin–orbit coupling. The free electrons' damping isn't calculated, but taken as 0.1 eV. The transitions between bands are smeared by 0.1 eV, and their lifetimes, which would smooth peaks and dips, are left out.", "A reflectance is a flat surface's at normal incidence, and the colour is that of its mirror reflection in daylight. They and ε are means over polarisations. The film is free-standing and has that mean ε, and the sunlight is AM1.5G. The sphere is far smaller than the wavelength, and a value for a range is a mean over photon energy.", "r²SCAN misplaces the f levels of La, so the transitions from or to them are unreliable.", "The lowest plasmon is taken as the first energy at which ε₁ rises through zero with an ε₂ under 2, or under 5 if that zero is sharp. The strongest peak of energy loss can lie far higher. Over 8 eV ε₁ often grazes zero, so the plasmon can be many eV wide, and another zero could have counted. Its energy hasn't been tested against measurement."], "values": {"unscreened_plasma_energy_of_free_electrons_eV": 2.48, "least_unscreened_plasma_energy_over_polarisations_eV": 2.07, "polarisation_of_plasmon_and_onset": "along a", "lowest_plasmon_eV": 12.27, "interband_onset_eV": null, "reflectance_percent": {"450 nm": 40, "550 nm": 41, "633 nm": 46, "650 nm": 47}, "permittivity_at_633_nm": {"ε1": 1.7, "ε2": 13}, "interband_ε2": {"0.5 eV": 34, "0.75 eV": 22, "1 eV": 20, "1.25 eV": 20, "1.5 eV": 20, "2 eV": 12, "3 eV": 11, "5 eV": 7.5}, "colour_CIELAB": {"L*": 70, "a*": 5, "b*": 2, "C*": 5}, "sunlight_absorbed_by_an_opaque_piece_percent": 52, "daylight_through_a_10_nm_film_percent": 37, "width_of_hyperbolic_range_eV": 0.0, "absorption_of_a_small_sphere_in_water_um2_per_um3": {"400 to 700 nm": 18, "700 to 1350 nm": 6.1}, "mean_interband_ε2_from_800_to_2500_nm": 22}, "structure": {"cell": {"a": 6.84, "b": 5.508, "c": 10.583}, "sites": [["La", "4c", 0.032, 0.25, 0.2155], ["La", "4c", 0.1911, 0.25, 0.5491], ["Mo", "4c", 0.226, 0.25, 0.8558], ["C", "4c", 0.3011, 0.25, 0.0313], ["C", "4c", 0.4611, 0.25, 0.7427]], "relaxed_in": "r²SCAN", "starting_structure": "a calculated one from the Alexandria database"}, "ground_state": {"method": "r²SCAN", "program": "dft", "energy_above_hull_meV_per_atom": 34, "magnetic_order": "none"}, "notes_on_the_results": {"notes": ["The free electrons' plasma energy is 2.48 eV (2.7 along a, 2.6 along b and 2.1 along c). The plasmon is given for light polarised along a, where the crystal conducts best. That polarisation's ε₁ first rises through zero at 0.58 eV, but with an ε₂ of 29 that is too damped to count as a plasmon. The lowest zero that is sharp, or has little loss, is the plasmon at 12.27 eV.", "For light polarised along a, the ε₂ of the transitions between bands is already over 1 at 0.3 eV, the lowest energy that is looked at, so no onset is given. A clear window, in which it stays under 1 just above the plasmon, is looked for only where the plasmon lies under 5 eV.", "At 633 nm, by axis, ε is −1.8 + 15i along a, −1.3 + 8.6i along b and 8.2 + 14i along c. Depending on the polarisation, it reflects 52% along a, 43% along b and 42% along c, a contrast of 9 points by the unrounded values.", "The absorption of a small sphere of it in water has no strong, clear peak between 0.5 and 5 eV, but rises to 53 μm² per μm³ by 5 eV. The sphere's plasmon needs ε₁ near −3.5 and a small ε₂.", "From 4.39 eV to 6.84 eV, ε₁ is negative for one polarisation and positive for another, and that is the widest of several such stretches. But to count as hyperbolic it has to be larger in size than ε₂ in both, and no such range is 0.05 eV wide. Within that stretch it comes nearest at 5.76 eV, where ε is 0.52 + 7.5i along a, 1.8 + 4.9i along b and −1.8 + 7.3i along c.", "The remaining notes are on the crystal's structure and ground state.", "The crystal lies 34 meV per atom above another structure of this formula, one built by analogy with a form of Pr₂MoC₂, in space group P4_2/mnm."]}, "run_times": {"this_property": ["r²SCAN single point with independent-particle optics (20 atoms, 150 k-points, 75-point k-mesh for the optics, 320 bands, k·p interpolation between the k-points): 1.8 min on 16 vCPUs (Intel Xeon)."]}}